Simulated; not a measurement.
{"formula": "CoAsS", "space_group": "P2_13", "property": "refractive index and optical absorption", "method": {"name": "r²SCAN by independent particles, moved to HSE06's gap, without excitons, local fields, phonons or spin–orbit coupling", "program": "dft", "known_error": "In our tests on 54 crystals with direct gaps over 1.2 eV, it missed the refractive index measured below the gap by 3% on average, while Abbe numbers were about a quarter too high, and absorption near the edge was often only half the measured."}, "notes": ["The onsets share the error of HSE06's gap. In our tests on eight compounds of Cr, Fe, Co or Ni without moments, HSE06's gap was always wider than the measured one, by 0.5 to 2.3 eV, about as much as it lay above plain r²SCAN's.", "Coordinates of k are in the reciprocal axes of the conventional cell.", "The remaining notes are on the crystal's structure and ground state.", "A real form can lie above another if it is made at high pressure or temperature. DFT can also misrank two forms, as r²SCAN puts rutile above anatase, and hcp Co above bcc.", "The gap in r²SCAN is typically 20 to 30% too narrow, by our tests."], "caution": "Some of these results are doubtful; see the notes after them.", "values": {"refractive_index_at_long_wavelengths": 3.97, "electronic_permittivity": 15.8, "refractive_index_at_589_nm": 5.2, "abbe_number": null, "onset_of_direct_absorption_at_1_per_μm_eV": 2.1, "onset_above_band_gap_eV": 0.34, "onset_of_direct_absorption_at_10_per_μm_eV": 2.33, "direct_absorption_at_589_nm_per_μm": 1.4, "efficiency_of_an_ideal_solar_cell_0.5_μm_thick_by_direct_absorption_percent": 16.6}, "structure": {"cell": {"a": 5.561}, "sites": [["Co", "4a", 0.0065, 0.0065, 0.0065], ["As", "4a", 0.3798, 0.3798, 0.3798], ["S", "4a", 0.6176, 0.6176, 0.6176]], "relaxed_in": "r²SCAN", "starting_structure": "a calculated one from the Materials Project"}, "ground_state": {"method": "r²SCAN", "program": "dft", "energy_above_hull_meV_per_atom": 12, "magnetic_order": "none"}, "notes_on_the_results": {"notes": ["Every transition is moved up by 0.68 eV, which makes the least direct gap 2.09 eV, as in HSE06. The band gap in HSE06 is 1.76 eV, and without phonons nothing is absorbed between the two.", "The transition across r²SCAN's least direct gap, at a point near k = (0.29, 0, 0), is weak: its Kane energy 2|p|²/m is 0.18 eV, as a mean over polarisations. The first transition at that point whose mean Kane energy is 1 eV or more lies 1.77 eV higher.", "Up to 9 eV, the mean ε₂, smoothed, has peaks of 25 at 2.9 eV, 21 at 3.7 eV and 13 at 5.7 eV.", "Light of 589 nm lies above the direct gap, so the index there is the real part of a complex one, which we haven't tested and which can change fast with the wavelength. The index rises by 1.4636 from 656 to 486 nm, for an Abbe number of 2.9, which doesn't count, since the crystal absorbs at or near those wavelengths.", "Sunlight (AM1.5G) offers 20.9 mA/cm² above the band gap of 1.76 eV, of which a film 500 nm thick on a mirror, with no reflection at its front, absorbs 12.5 by direct transitions. With only the radiative loss of a perfect absorber with that gap, a film's efficiency would be 16.6%. With so indirect a gap a real film also absorbs with a phonon's help, as silicon does, and could be far more efficient.", "If this gap lies between the filled and the empty d levels of Co, HSE06 may overstate it, since in pyrite it sets such levels over 1 eV farther apart than GW does (Zhang and Jiang, 2021, Front. Chem. 9, 747972). The onsets would then be too high, and the index too low.", "The remaining notes are on the crystal's structure and ground state.", "The crystal lies 12 meV per atom above another structure of this formula, one from the Materials Project in space group Pmn2_1."]}, "run_times": {"this_property": ["HSE06 single point with band energies (12 atoms, 5×5×5 k-mesh, bands at 6 k-points): 59 s on 16 vCPUs (AMD EPYC).", "r²SCAN single point with independent-particle optics, 2 runs (12 atoms, 5×5×5 k-mesh): 16 s (1 k-point for the optics, 37 empty bands) and 3.7 min (58 empty bands) on 4 vCPUs (AMD EPYC).", "Together these used 32 vCPU-minutes."]}}